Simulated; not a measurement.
{"formula": "Sr2Mg6Ge3", "space_group": "P-62m", "property": "plasma frequency and Fermi velocity", "method": {"name": "r²SCAN", "program": "The DFT code and BoltzTraP2 26.3.1", "known_error": "In our tests on 28 metals, its plasma frequencies missed the measured ones by 13% in the median and were mostly too high, most of all in the magnets Fe and FeSn, at 1.7 and 2.6 times the measured."}, "notes": ["BoltzTraP2 interpolated the bands from 80 irreducible k-points. The sums over the Fermi surface are at 300 K, without spin–orbit coupling. The plasma frequency is Drude's, unscreened. All electrons are taken to have one mean free path λ, which isn't calculated. Correlations that make electrons heavier are left out."], "values": {"plasma_frequency_eV": 2.36, "rms_fermi_velocity_1e5_m_per_s": 4.23, "resistivity_times_mean_free_path_1e-16_ohm_m2": 39.5, "lowest_plasma_frequency_eV": 1.71, "highest_plasma_frequency_eV": 3.29, "resistivity_times_mean_free_path_along_best_axis_1e-16_ohm_m2": 21.3, "resistivity_times_mean_free_path_along_worst_axis_1e-16_ohm_m2": 68.8}, "structure": {"cell": {"a": 8.333, "c": 4.543}, "sites": [["Sr", "2c", "1/3", "2/3", 0], ["Mg", "3f", 0.2052, 0, 0], ["Mg", "3g", 0.7031, 0, 0.5], ["Ge", "3g", 0.3727, 0, 0.5]], "relaxed_in": "r²SCAN", "starting_structure": "a calculated one from the Alexandria database"}, "ground_state": {"method": "r²SCAN", "program": "dft", "energy_above_hull_meV_per_atom": 61, "magnetic_order": "none"}, "notes_on_the_results": {"notes": ["The plasma frequency is 1.71 eV in the ab plane and 3.29 along c, with a root mean square of 2.36. On their own k-mesh, these sums have 0.30 states per eV and atom at the Fermi level.", "The resistivity times λ is 68.8 × 10⁻¹⁶ Ω m² in the ab plane and 21.3 along c, with a harmonic mean of 39.5."]}, "run_times": {"this_property": ["r²SCAN single point with band energies (11 atoms, 225 k-points, bands at 42 k-points): 23 s on 4 vCPUs (AMD EPYC).", "r²SCAN single point with band energies, 2 runs (11 atoms, 225 k-points): 9 s (bands at 80 k-points) and 21 s (bands at 320 k-points) on 16 vCPUs (AMD EPYC).", "BoltzTraP2, band interpolation and Boltzmann transport, 2 runs (11 atoms, 3 bands): 3 s (42 irreducible k-points) and 3 s (80 irreducible k-points) on 4 vCPUs (Intel Xeon).", "Together these used 9.9 vCPU-minutes."]}}